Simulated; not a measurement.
{"formula": "La4BiTeSe2", "space_group": "P2/m", "property": "optical response and colour of a metal", "method": {"name": "r²SCAN+rVV10", "program": "dft", "known_error": "In our tests on 21 metals, its reflectance near 633 nm missed the measured one by 4 percentage points in the median, but by 19 to 28 in copper, TiN and AuAl₂, and in an earlier test by 38 in VN."}, "notes": ["The spectrum is that of independent particles, without local fields or spin–orbit coupling. The free electrons' damping isn't calculated, but taken as 0.1 eV. The transitions between bands are smeared by 0.1 eV, and their lifetimes, which would smooth peaks and dips, are left out.", "A reflectance is a flat surface's at normal incidence, and the colour is that of its mirror reflection in daylight. They and ε are means over polarisations. The film is free-standing and has that mean ε, and the sunlight is AM1.5G. The sphere is far smaller than the wavelength, and a value for a range is a mean over photon energy. The dip is the lowest clear local minimum from 390 to 750 nm, and its place is only rough.", "r²SCAN+rVV10 misplaces the f levels of La, so the transitions from or to them are unreliable.", "The lowest plasmon is taken as the first energy at which ε₁ rises through zero with an ε₂ under 2, or under 5 if that zero is sharp. The strongest peak of energy loss can lie far higher. Over 8 eV ε₁ often grazes zero, so the plasmon can be many eV wide, and another zero could have counted. Its energy hasn't been tested against measurement."], "values": {"unscreened_plasma_energy_of_free_electrons_eV": 2.91, "least_unscreened_plasma_energy_over_polarisations_eV": 2.61, "polarisation_of_plasmon_and_onset": "in the direction in which the crystal conducts best", "lowest_plasmon_eV": 10.93, "interband_onset_eV": null, "reflectance_percent": {"450 nm": 29, "550 nm": 27, "633 nm": 22, "650 nm": 21}, "permittivity_at_633_nm": {"ε1": 4.5, "ε2": 4.4}, "dip_in_reflectance": {"wavelength_nm": 720, "reflectance_percent": 19}, "interband_ε2": {"0.5 eV": 53, "0.75 eV": 29, "1 eV": 9.9, "1.25 eV": 4.7, "1.5 eV": 3.5, "2 eV": 4.4, "3 eV": 6.4, "5 eV": 8.7}, "colour_CIELAB": {"L*": 58, "a*": -5, "b*": -4, "C*": 7}, "sunlight_absorbed_by_an_opaque_piece_percent": 58, "daylight_through_a_10_nm_film_percent": 56, "width_of_hyperbolic_range_eV": 0.0, "absorption_of_a_small_sphere_in_water_um2_per_um3": {"400 to 700 nm": 15, "700 to 1350 nm": 18}, "mean_interband_ε2_from_800_to_2500_nm": 17}, "structure": {"cell": {"a": 7.707, "b": 4.451, "c": 7.77, "beta": 109.27}, "sites": [["La", "2m", 0.2413, 0, 0.7264], ["La", "2n", 0.2572, 0.5, 0.2728], ["Bi", "1a", 0, 0, 0], ["Te", "1e", 0.5, 0.5, 0], ["Se", "1f", 0, 0.5, 0.5], ["Se", "1g", 0.5, 0, 0.5]], "relaxed_in": "r²SCAN+rVV10", "starting_structure": "a calculated one from the Alexandria database"}, "ground_state": {"method": "r²SCAN+rVV10", "program": "dft", "energy_above_hull_meV_per_atom": 20, "magnetic_order": "none"}, "notes_on_the_results": {"notes": ["The free electrons' plasma energy is 2.91 eV (3.1 along a, 2.9 along b and 2.6 perpendicular to the ab plane). The plasmon is given for light polarised in the direction in which the crystal conducts best. That polarisation's ε₁ first rises through zero at 1.54 eV, but with an ε₂ of 3.0 that is too damped to count as a plasmon. With such a loss a zero counts only if its width is under a fifth of its energy, and this one's width is 0.37 eV. The lowest zero that is sharp, or has little loss, is the plasmon at 10.93 eV.", "Up to 8 eV, the mean ε₂ of the transitions between bands has a local peak of 8.8 at 5.1 eV. For light polarised in the direction in which the crystal conducts best, the ε₂ of the transitions between bands is already over 1 at 0.3 eV, the lowest energy that is looked at, so no onset is given. A clear window, in which it stays under 1 just above the plasmon, is looked for only where the plasmon lies under 5 eV.", "Between 0.5 and 5 eV, a small sphere of it in water absorbs with its most prominent peak at 1.37 eV, where its cross-section for each volume is 38 μm² per μm³ and ε is −3.4 + 3.0i for the polarisation that absorbs most. The sphere's plasmon needs ε₁ near −3.5 and a small ε₂.", "From 0.46 eV to 0.71 eV, ε₁ is negative for one polarisation and positive for another, and that is the widest of several such stretches. But to count as hyperbolic it has to be larger in size than ε₂ in both, and no such range is 0.05 eV wide. Within that stretch it comes nearest at 0.56 eV, where ε is −50 + 58i along b and 20 + 31i perpendicular to the ab plane."]}, "run_times": {"this_property": ["r²SCAN+rVV10 single point with independent-particle optics (8 atoms, 240 k-points, 120-point k-mesh for the optics, 170 bands, k·p interpolation between the k-points): 44 s on 16 vCPUs (AMD EPYC)."]}}